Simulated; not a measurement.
{"formula": "YIrGa5", "space_group": "P4/mmm", "property": "Bader charges", "method": {"name": "r²SCAN, with Bader's analysis of the density", "program": "our DFT code", "known_error": "In our tests on over 100 crystals, our DFT code's and VASP's mean charges of an element differed by 0.01 e in the median, and by about 0.3 e at most, in perchlorates, where our DFT code's match a calculation with all the electrons."}, "notes": ["Sites are numbered by element in the order of the structure's list, and are given only where an element's atoms differ by 0.05 e or more.", "A Bader charge is not an oxidation state: in a salt it's usually smaller, and in an alloy it also counts how the atoms share the space.", "Our own script averages the atoms' charges, and gives any maximum of the density on a bond between two like atoms of a non-metal or metalloid to those atoms.", "Electrons between the atoms, as in an electride, count as an atom's unless the density has a maximum there.", "The values leave out spin–orbit coupling."], "values": {"mean_charges_e": {"Y": 1.53, "Ir": -1.47, "Ga": -0.01}, "charges_of_unlike_sites_e": {"Ga1": -0.55, "Ga2": 0.12}, "mean_basin_volumes_Å3": {"Y": 14.9, "Ir": 22.7, "Ga": 17.8}}, "structure": {"cell": {"a": 4.313, "c": 6.814}, "sites": [["Y", "1a", 0, 0, 0], ["Ir", "1b", 0, 0, 0.5], ["Ga", "1c", 0.5, 0.5, 0], ["Ga", "4i", 0, 0.5, 0.3037]], "relaxed_in": "r²SCAN", "starting_structure": "a calculated one from the Open Quantum Materials Database"}, "ground_state": {"method": "r²SCAN", "program": "our DFT code", "energy_above_hull_meV_per_atom": 16, "magnetic_order": "none"}, "run_times": {"this_property": ["Our DFT code, r²SCAN single point with Bader charges (7 atoms, 640 k-points): 22 s on 4 vCPUs (AMD EPYC)."]}}